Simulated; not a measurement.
{"formula": "Gd2Si2O7", "space_group": "P2_1/c", "property": "magnetic ordering temperature, exchange couplings and magnons", "method": {"name": "r²SCAN fit to collinear orders' energies, with a classical Monte Carlo", "program": "The DFT code and UppASD 6.0.2", "known_error": "Our tests had too few crystals with such spins to give its error."}, "notes": ["These values belong to the calculated collinear order, which may well not be the real one, and another order would have others.", "The couplings are from the energies of collinear orders, with the relaxed crystal held. 23 runs were made, in cells of up to 88 atoms. The k-meshes have 12 to 24 points.", "The model leaves out anisotropy, which can hold a collinear order against a small gain.", "The Curie–Weiss temperature is much rougher than an ordering temperature, and can have the wrong sign where couplings compete.", "A coupling's neighbours are the number of such pairs that an atom of its first site has, on average.", "With the same couplings, quantum spins S would have mean-field and Curie–Weiss temperatures (S + 1)/S times as large as these classical ones.", "The model leaves out the spins' dipolar energy, which matters where they order at a few kelvin.", "An element's sites are numbered as they come in the structure.", "The remaining notes are on the crystal's structure and ground state.", "The measured crystal that matches it was made under high pressure, and may be only metastable at normal pressure.", "A real form can lie above another if it is made at high pressure or temperature. DFT can also misrank two forms, as r²SCAN puts rutile above anatase, and hcp Co above bcc.", "The gap in r²SCAN is typically 20 to 30% too narrow, by our tests.", "r²SCAN can choose the wrong magnetic order, or give one to a crystal that really has none."], "caution": "Some of these results are doubtful; see the notes after them.", "structure": {"cell": {"a": 6.561, "b": 6.658, "c": 12.551, "beta": 107.79}, "sites": [["Gd", "4e", 0.0284, 0.1084, 0.3624], ["Gd", "4e", 0.3483, 0.1783, 0.1545], ["Si", "4e", 0.2098, 0.5766, 0.3894], ["Si", "4e", 0.3967, 0.674, 0.085], ["O", "4e", 0.0033, 0.7217, 0.3328], ["O", "4e", 0.1619, 0.108, 0.9601], ["O", "4e", 0.2241, 0.0113, 0.5487], ["O", "4e", 0.2901, 0.6685, 0.6505], ["O", "4e", 0.2972, 0.5092, 0.2873], ["O", "4e", 0.3742, 0.0901, 0.341], ["O", "4e", 0.4074, 0.7167, 0.4683]], "relaxed_in": "r²SCAN", "starting_structure": "a measured one from the Crystallography Open Database"}, "values": {"curie_temperature_K": null, "mean_field_temperature_K": null, "curie_weiss_temperature_K": -2.8, "model_keeps_the_order": false, "magnon_bandwidth_meV": null, "mean_spins_with_what_they_induce_μB": {"Gd1": 7.0, "Gd2": 7.0}, "chief_couplings": [{"pair": "Gd1–Gd2", "distance_Å": 3.75, "neighbours": 1, "spins": "opposed", "J_meV": -0.26}, {"pair": "Gd1–Gd2", "distance_Å": 3.84, "neighbours": 1, "spins": "opposed", "J_meV": -0.32}, {"pair": "Gd1–Gd2", "distance_Å": 3.89, "neighbours": 1, "spins": "opposed", "J_meV": -0.17}, {"pair": "Gd1–Gd2", "distance_Å": 4.45, "neighbours": 1, "spins": "opposed", "J_meV": 0.11}, {"pair": "Gd1–Gd2", "distance_Å": 4.5, "neighbours": 1, "spins": "opposed", "J_meV": 0.06}, {"pair": "Gd1–Gd2", "distance_Å": 5.05, "neighbours": 1, "spins": "opposed", "J_meV": 0.0}, {"pair": "Gd1–Gd2", "distance_Å": 5.63, "neighbours": 1, "spins": "opposed", "J_meV": 0.01}, {"pair": "Gd1–Gd2", "distance_Å": 6.37, "neighbours": 1, "spins": "opposed", "J_meV": -0.01}, {"pair": "Gd1–Gd1", "distance_Å": 3.86, "neighbours": 1, "spins": "parallel", "J_meV": -0.21}, {"pair": "Gd1–Gd1", "distance_Å": 4.31, "neighbours": 2, "spins": "parallel", "J_meV": -0.04}, {"pair": "Gd1–Gd1", "distance_Å": 6.26, "neighbours": 1, "spins": "parallel", "J_meV": -0.02}, {"pair": "Gd2–Gd2", "distance_Å": 4.23, "neighbours": 2, "spins": "parallel", "J_meV": 0.02}, {"pair": "Gd2–Gd2", "distance_Å": 5.42, "neighbours": 1, "spins": "parallel", "J_meV": -0.01}]}, "ground_state": {"method": "r²SCAN", "program": "dft", "energy_above_hull_meV_per_atom": 12, "magnetic_order": "ferrimagnetic", "kind_of_order_is_decided_in_this_method": false}, "notes_on_the_results": {"notes": ["They are fitted to E = −Σ J e·e over pairs of unit vectors, so a positive J favours parallel spins. There are 16 couplings, out to 6.4 Å, which take in those of longer bonds. Of the couplings, 3 are too small to tell from none, and taken as none. The fit misses the energies by 0.00 meV per spin, where those energies span 0.70 meV per spin. One of the orders lies 0.12 meV per spin below the calculated order.", "All of one atom's couplings add up to: Gd1 +0.27, Gd2 +0.61 meV. In such a sum each counts as positive where it favours this order. In the model, parallel spins lie 0.58 meV per spin above this order, with the structure held.", "Cooled in UppASD, the model ends in a spiral or canted state, 0.12 meV per spin below this order. That gain is 34.8% of the cooled state's energy. In that state the Gd1–Gd1 pairs at 3.86 Å that are parallel in this order have a mean cosine of +0.60, and the Gd1–Gd2 pairs at 4.45 Å that are opposed in this order have a mean cosine of +1.00.", "In a classical Monte Carlo (UppASD) the cooled state orders at 1.1 K, against 2.7 K in mean field. Since that state isn't the collinear order that was calculated, neither of its temperatures is given as a value.", "The remaining notes are on the crystal's structure and ground state.", "The crystal lies 12 meV per atom above another structure of this formula, a measured one (COD 8103805) in space group P-1.", "The magnetic order is undecided, since the lowest states are too close to rank with confidence. Its opposed Gd moments are equal, as in an antiferromagnet, and it counts as ferrimagnetic only because no symmetry relates their sites."]}, "run_times": {"this_property": ["r²SCAN single point, 23 runs (spin-polarised): from 14 s (44 atoms, 24 k-points) to 61 s (88 atoms, 12 k-points) on 16 vCPUs (AMD EPYC), summing to 13 min.", "UppASD, classical Heisenberg Monte Carlo temperature scan with the model's ground state (8 spins and 46 couplings per cell, supercells of some thousands of spins): 35 s on 16 vCPUs (AMD EPYC).", "Together these used 3.5 vCPU-hours."]}}